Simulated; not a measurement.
{"formula": "Fe5CoPt2", "space_group": "I4/mmm", "property": "relaxed structure and formation energy", "method": {"name": "r²SCAN", "program": "our DFT code", "known_error": "On magnetic metals in our tests, it missed measured formation enthalpies by 0.08 eV per atom and volumes by 2% on average. Its competing phases and elements may have used any of our builds. Put on one zero, their energies agreed within 0.13 meV per atom in nine of ten, but about one magnetic run in fifty ended in another state."}, "notes": ["A learned potential took the relaxation's first steps, and DFT finished it. No distortion of lower symmetry was looked for, except any that an order of spins or orbitals brings, so the crystal may be unstable against one.", "The values with spin–orbit coupling rest on a further run, with no atom moved and the spins started along c. All the others leave it out.", "The hull is built from a list of measured and predicted phases of these elements, in the same method. Most of those were relaxed by a learned potential and then loosely by DFT, which in a few left the potential's cell as it was.", "In our tests the cohesive energies of 22 transition metals missed by 0.4 eV per atom on average, and a compound carries its elements' errors in proportion.", "The states at the Fermi level are averaged over about 0.1 eV.", "A label such as Fe1 counts that element's sites, in the structure's order.", "The formation energy is relative to ferromagnetic bcc Fe, ferromagnetic fcc Co (lower in r²SCAN than its usual form) and fcc Pt.", "Our list of phases has no other structure of this formula, so none was compared.", "r²SCAN puts the magnetic metals Cr, Fe and Co too low in energy beside many of their compounds, so one that has been made can seem unstable, most of all where that element is among its competing phases. In our tests, the formation energies of CoSb, Co₂P, Zr₂Co, HfCo₂, FeGe, FeSi and Cr₃Si lay about 0.1 to 0.2 eV per atom above measured ones, but those of Pt's alloys with Cr or Fe (CrPt₃, FePt, FePt₃ and Fe₃Pt) lay about as far below.", "r²SCAN can give a metal moments that are too large, or that the real one lacks, and can choose the wrong order."], "structure": {"cell": {"a": 5.639, "c": 6.543}, "sites": [["Fe", "2a", 0, 0, 0], ["Fe", "8f", 0.25, 0.25, 0.25], ["Co", "2b", 0, 0, 0.5], ["Pt", "4c", 0, 0.5, 0]], "relaxed_in": "r²SCAN", "before_relaxation": {"source": "a calculated one from the Alexandria database", "space_group": "I4/mmm", "cell": {"a": 5.321, "c": 7.349}, "sites": [["Fe", "2a", 0, 0, 0], ["Fe", "8f", 0.25, 0.25, 0.25], ["Co", "2b", 0, 0, 0.5], ["Pt", "4c", 0, 0.5, 0]]}}, "values": {"formation_energy_eV_per_atom": -0.19, "energy_above_hull_meV_per_atom": 55, "cohesive_energy_eV_per_atom": 5.12, "band_gap_eV": 0.0, "states_at_fermi_level_per_eV_per_atom": 0.59, "unenhanced_sommerfeld_coefficient_mJ_per_K2_per_mol_of_atoms": 1.39, "density_g_per_cm3": 11.63, "volume_Å3_per_atom": 13.0, "magnetic_order": "ferromagnetic", "kind_of_order_is_decided_in_this_method": true, "net_moment_μB_per_formula_unit": 17.91, "formation_energy_with_spin_orbit_eV_per_atom": -0.188, "band_gap_with_spin_orbit_eV": 0.0, "states_at_fermi_level_with_spin_orbit_per_eV_per_atom": 0.59, "dimensions_of_bonding": 3, "is_polar": false, "nearest_neighbours_Å": {"Fe–Co": 2.58, "Fe–Fe": 2.58, "Fe–Pt": 2.58}, "neighbours": {"Fe1": "8 Fe at 2.58 Å and 4 Pt at 2.82 Å [cuboctahedron]", "Fe2": "6 Fe (2 at 2.58 and 4 at 2.82 Å), 2 Co at 2.58 Å and 4 Pt at 2.58 Å [cuboctahedron]", "Co": "8 Fe at 2.58 Å and 4 Pt at 2.82 Å [cuboctahedron]", "Pt": "10 Fe (8 at 2.58 and 2 at 2.82 Å) and 2 Co at 2.82 Å [cuboctahedron]"}, "shortest_distances_of_other_pairs_Å": {"Pt–Pt": 3.27}, "lowest_mixture_of_other_formulas": [{"formula": "Fe3Pt", "space_group": "Pm-3n", "share_of_atoms": 0.429, "formation_energy_eV_per_atom": -0.207, "structure_is_from": "Alexandria"}, {"formula": "Fe9Co7", "space_group": "Pm-3m", "share_of_atoms": 0.286, "formation_energy_eV_per_atom": -0.205, "structure_is_from": "the Materials Project"}, {"formula": "FePt", "space_group": "P4/mmm", "share_of_atoms": 0.286, "formation_energy_eV_per_atom": -0.341, "structure_is_from": "the Materials Project"}], "energy_above_that_mixture_meV_per_atom": 55}, "repeats": [{"of": "relaxation and ground state", "report": ["VASP relaxed Fe₅CoPt₂ again in r²SCAN, from our DFT code's structure but with its own starting spins, with VASP's own PAW files and energies of the elements. Our DFT code's values are in brackets.", "It has space group I4/mmm, with a = 5.627 Å (5.639 Å), c = 6.558 Å (6.543 Å).", "Formation energy: −0.190 eV per atom (−0.190).", "Volume: 12.98 Å³ per atom (13.00).", "Gap: 0.00 eV (0.00).", "Net moment: 17.79 μB per formula unit (17.91).", "Largest site moment: 3.18 μB (3.19).", "Magnetism: ferromagnetic, with a net moment of 17.79 μB per formula unit (μ₀M = 1.997 T). The moments within atomic spheres, whose radii are about 0.4 of each atom's shortest bond and so grow with it, are Fe1 2.91, Fe2 3.18, Co 2.00, Pt 0.45 μB.", "This is the lowest state found from 15 collinear starts. On the structure relaxed from parallel spins, rougher runs with fewer k-points give the states these energies in meV per Fe or Co atom, by the share of pairs that are opposed: parallel, 0; 1/4 of Fe1–Fe2 at 2.58 Å, half of Fe2–Fe2 at 2.81 Å and none of Co–Fe1 at 3.29 Å, +163; half of Fe1–Fe2 at 2.58 Å, all of Fe2–Fe2 at 2.81 Å and none of Co–Fe1 at 3.29 Å, +190; all of Fe1–Fe2 at 2.58 Å, none of Fe2–Fe2 at 2.81 Å and all of Co–Fe1 at 3.29 Å, +241. With each relaxed and with the full k-points, the best other state lies 150 meV per Fe or Co atom higher. The list leaves out further states, from +205 up."], "run_times": {"this_calculation": ["The learned potential PET-OMat, finite-difference Hessian to precondition DFT's relaxation, 6 runs: from 5 s (16 atoms) to 11 s (8 atoms) on 4 vCPUs, summing to 49 s."]}}], "notes_on_the_results": {"notes": ["The Fe₃Pt in the mixture lies 52 meV per atom below a measured form, which is in space group Pm-3m (COD 1523353)."]}, "run_times": {"relaxation_and_ground_state": ["The learned potential PET-OMat, first guess at the structure, which DFT may not use (8 atoms): 13 s on 4 vCPUs (Intel Xeon).", "Our DFT code, r²SCAN single point, 22 runs: from 7 s (8 atoms, 7×7×7 k-mesh, light settings) to 55 s (16 atoms, 150 k-points, spin-polarised, light settings) on 4 vCPUs (Intel Xeon), summing to 9.4 min.", "Our DFT code, r²SCAN single point, 4 runs (16 atoms, spin-polarised): from 20 s (150 k-points, light settings) to 61 s (500 k-points) on 16 vCPUs (Intel Xeon), summing to 2.1 min.", "Our DFT code, r²SCAN relaxation, 6 runs (spin-polarised): from 9 s (8 atoms, 7×7×7 k-mesh, 2 steps) to 66 s (16 atoms, 192 k-points, 7 steps) on 16 vCPUs (Intel Xeon), summing to 2.6 min.", "Our DFT code, r²SCAN single point, 2 runs (8 atoms, 7×7×7 k-mesh, spin-polarised, light settings): 55 s to 2.1 min each on 4 vCPUs (Intel Xeon).", "Our DFT code, r²SCAN single point with band energies (8 atoms, 10×10×10 k-mesh, bands at 194 k-points, spin-polarised): 25 s on 16 vCPUs (Intel Xeon).", "Our DFT code, r²SCAN single point with density of states (8 atoms, 6×6×6 k-mesh, 12×12×12 k-mesh for the density of states, spin-polarised): 9 s on 16 vCPUs (Intel Xeon).", "Our DFT code, r²SCAN+SOC single point with density of states (8 atoms, 6×6×6 k-mesh, 12×12×12 k-mesh for the density of states): 42 s on 16 vCPUs (Intel Xeon).", "Together these used 2.4 vCPU-hours."]}}